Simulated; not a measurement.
{"formula": "PtS2", "space_group": "Pnma", "property": "spin–orbit splittings at the band edges", "method": {"name": "r²SCAN with spin–orbit coupling", "program": "dft", "known_error": "In our tests on 11 semiconductors with no atom heavier than tellurium, r²SCAN's split-off energies were typically 5% under the measured ones (in Carrier and Wei, arXiv:cond-mat/0403409), while its gaps are usually too narrow, and its spin splittings have had only one test against measurement (Sakano et al., arXiv:1205.3005)."}, "notes": ["The bands, and so the gap, were made self-consistent with spin–orbit coupling, with no atom moved.", "The crystal has an inversion, which with time reversal keeps every level twofold, so no band's spins are split.", "Coordinates of k are in the reciprocal axes of the conventional cell."], "values": {"r²SCAN_gap_without_the_coupling_eV": 0.57, "r²SCAN_gap_with_the_coupling_eV": 0.59, "valence_top_at": "near k = (0.27, 0.01, 0.25)", "conduction_bottom_at": "near k = (0.01, 0.3, 0)", "valence_spin_splitting_meV": 0, "valence_spin_splitting_coefficient_α_eV_Å": 0, "conduction_spin_splitting_meV": 0, "conduction_spin_splitting_coefficient_α_eV_Å": 0}, "measured": ["Measured on PtS2 (P-3m1): band gap 0.95 eV."], "structure": {"cell": {"a": 10.856, "b": 3.563, "c": 5.787}, "sites": [["Pt", "4c", 0.1366, 0.25, 0.0775], ["S", "4c", 0.235, 0.25, 0.4511], ["S", "4c", 0.4889, 0.25, 0.7278]], "relaxed_in": "r²SCAN", "starting_structure": "a calculated one from the Open Quantum Materials Database"}, "ground_state": {"method": "r²SCAN", "program": "dft", "energy_above_hull_meV_per_atom": 86, "magnetic_order": "none"}, "notes_on_the_results": {"notes": ["Without the coupling, neither edge is a threefold level that lies clear of the other bands, so no split-off energy is given.", "The remaining notes are on the crystal's structure and ground state.", "The crystal lies 86 meV per atom above another structure of this formula, a measured one (COD 1541044) in space group P-3m1.", "At its size, the gap in r²SCAN is typically 20 to 40% too narrow, by our tests, and can be under half the real one."]}, "run_times": {"this_property": ["r²SCAN+SOC single point with band energies (12 atoms, 72 k-points, with a search for the band edges over many further k-points): 15 s on 16 vCPUs (AMD EPYC)."]}}